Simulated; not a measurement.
{"formula": "Sc4Mo2Zn3C3", "space_group": "C2/c", "property": "relaxed structure and formation energy", "method": {"name": "r²SCAN", "program": "dft", "known_error": "On alloys and other crystals with few anions or none in our tests, it missed measured formation enthalpies by 0.05 eV per atom and volumes by 1.5% on average. Its competing phases and elements may have used any of our builds. Put on one zero, their energies agreed within 0.13 meV per atom in nine of ten, but about one magnetic run in fifty ended in another state."}, "notes": ["A learned potential took the relaxation's first steps, and DFT finished it. No distortion of lower symmetry was looked for, except any that an order of spins or orbitals brings, so the crystal may be unstable against one.", "The hull is built from a list of measured and predicted phases of these elements, in the same method. Most of those were relaxed by a learned potential and then loosely by DFT, which in a few left the potential's cell as it was.", "In our tests the cohesive energies of 22 transition metals missed by 0.4 eV per atom on average, and a compound carries its elements' errors in proportion.", "The states at the Fermi level are averaged over about 0.1 eV.", "A label such as Sc1 counts that element's sites, in the structure's order.", "Our list of phases has no other structure of this formula, so none was compared."], "values": {"formation_energy_eV_per_atom": -0.46, "energy_above_hull_meV_per_atom": 46, "cohesive_energy_eV_per_atom": 5.01, "band_gap_eV": 0.0, "states_at_fermi_level_per_eV_per_atom": 0.48, "unenhanced_sommerfeld_coefficient_mJ_per_K2_per_mol_of_atoms": 1.12, "density_g_per_cm3": 5.46, "volume_Å3_per_atom": 15.31, "magnetic_order": "none", "dimensions_of_bonding": 3, "is_polar": false, "nearest_neighbours_Å": {"Mo–C": 2.03, "Sc–C": 2.27, "Zn–Zn": 2.5}, "neighbours": {"Sc1 and Sc2": "3 C at 2.27 to 2.33 Å, 3 Zn at 2.90 to 3.04 Å, 4 Mo at 2.97 to 3.37 Å and 5 Sc at 3.15 to 3.38 Å", "Mo": "3 C (1 at 2.03 and 2 at 2.07 Å), 1 Mo at 2.76 Å, 3 Zn (1 at 2.81, 1 at 2.82 and 1 at 2.87 Å) and 8 Sc at 2.97 to 3.37 Å", "Zn1 and Zn2": "2 Zn at 2.50 to 2.51 Å (60° apart), 2 Mo at 2.81 to 2.87 Å and 4 Sc at 2.90 to 3.04 Å", "C1": "2 Mo at 2.03 Å (180° apart) and 4 Sc (2 at 2.32 and 2 at 2.33 Å) [CMo₂Sc₄ octahedron, angles 85 to 95°]", "C2": "2 Mo at 2.07 Å and 4 Sc (1 at 2.27, 1 at 2.28 and 2 at 2.31 Å) [CMo₂Sc₄ octahedron, angles 84 to 100°]"}, "lowest_mixture_of_other_formulas": [{"formula": "Sc2Mo2C3", "space_group": "C2/m", "share_of_atoms": 0.438, "formation_energy_eV_per_atom": -0.527, "structure_is_from": "OQMD"}, {"formula": "Sc3Zn3C", "space_group": "Fd-3m", "share_of_atoms": 0.438, "formation_energy_eV_per_atom": -0.561, "structure_is_from": "Alexandria"}, {"formula": "ScZn3", "space_group": "Pnma", "share_of_atoms": 0.083, "formation_energy_eV_per_atom": -0.359, "structure_is_by_analogy": true}, {"formula": "Mo", "share_of_atoms": 0.042}], "energy_above_that_mixture_meV_per_atom": 46}, "structure": {"cell": {"a": 9.656, "b": 5.611, "c": 14.022, "beta": 104.65}, "sites": [["Sc", "8f", 0.1178, 0.07, 0.0973], ["Sc", "8f", 0.2081, 0.092, 0.4027], ["Mo", "8f", 0.0634, 0.411, 0.9294], ["Zn", "4e", 0, 0.8413, 0.25], ["Zn", "8f", 0.1289, 0.4543, 0.248], ["C", "4c", 0.25, 0.25, 0], ["C", "8f", 0.0791, 0.2614, 0.4998]], "relaxed_in": "r²SCAN", "before_relaxation": {"source": "a calculated one from the Open Quantum Materials Database", "space_group": "C2/c", "cell": {"a": 9.651, "b": 5.618, "c": 14.173, "beta": 104.58}, "sites": [["Sc", "8f", 0.1177, 0.0704, 0.0961], ["Sc", "8f", 0.2087, 0.0908, 0.404], ["Mo", "8f", 0.0629, 0.4112, 0.9291], ["Zn", "4e", 0, 0.8429, 0.25], ["Zn", "8f", 0.1313, 0.4481, 0.2472], ["C", "4c", 0.25, 0.25, 0], ["C", "8f", 0.0794, 0.2605, 0.4999]]}}, "notes_on_the_results": {"notes": ["Through its 3 C, each Sc shares edges with 2 Sc and 1 Mo, and corners with 5 Sc (Sc–C–Sc 87 to 180°) and 4 Mo. Through its 3 C, Mo shares edges with 2 Sc and 1 Mo, and corners with 8 Sc and 1 Mo (Mo–C–Mo 180°). That count leaves out Zn.", "The formation energy is relative to hcp Sc (ferromagnetic in r²SCAN, unlike the real metal; the moments lower that metal by about 40 meV per Sc atom), bcc Mo, hcp Zn and graphite.", "No lower state came from starting with parallel spins."]}, "run_times": {"relaxation_and_ground_state": ["The learned potential PET-MAD, first guess at the structure, which DFT may not use (24 atoms): 10 s on 4 vCPUs (Intel Xeon).", "r²SCAN single point, 5 runs (24 atoms): from 6 s (90 k-points, light settings) to 30 s (90 k-points, spin-polarised, light settings) on 16 vCPUs, summing to 80 s.", "r²SCAN relaxation (24 atoms, 120 k-points, 6 steps): 32 s on 16 vCPUs (AMD EPYC).", "r²SCAN single point with band energies (24 atoms, 144 k-points, bands at 164 k-points): 27 s on 16 vCPUs (Intel Xeon).", "Together these used 38 vCPU-minutes."]}}